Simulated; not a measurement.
{"formula": "LiHg", "space_group": "Pm-3m", "property": "Bader charges", "method": {"name": "r²SCAN, with Bader's analysis of the density", "program": "our DFT code", "known_error": "In our tests on over 100 crystals, our DFT code's and VASP's mean charges of an element differed by 0.01 e in the median, and by about 0.3 e at most, in perchlorates, where our DFT code's match a calculation with all the electrons."}, "notes": ["A Bader charge is not an oxidation state: in a salt it's usually smaller, and in an alloy it also counts how the atoms share the space.", "Our own script averages the atoms' charges, and gives any maximum of the density on a bond between two like atoms of a non-metal or metalloid to those atoms.", "Electrons between the atoms, as in an electride, count as an atom's unless the density has a maximum there.", "The values leave out spin–orbit coupling."], "values": {"mean_charges_e": {"Li": 0.87, "Hg": -0.87}, "mean_basin_volumes_Å3": {"Li": 3.6, "Hg": 32.2}}, "structure": {"cell": {"a": 3.298}, "sites": [["Li", "1a", 0, 0, 0], ["Hg", "1b", 0.5, 0.5, 0.5]], "relaxed_in": "r²SCAN", "starting_structure": "a measured one from the Crystallography Open Database"}, "ground_state": {"method": "r²SCAN", "program": "our DFT code", "energy_above_hull_meV_per_atom": 0, "magnetic_order": "none"}, "run_times": {"this_property": ["Our DFT code, r²SCAN single point with Bader charges (2 atoms, 5,488 k-points): 4 s on 4 vCPUs (AMD EPYC)."]}}